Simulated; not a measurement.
{"formula": "WC", "space_group": "P-6m2", "property": "relaxed structure and ground state", "method": {"name": "vdW-DF-cx", "program": "VASP 6.6.1", "in_general": "The crystal is relaxed with density functional theory in VASP, a plane-wave PAW code, using vdW-DF-cx, a nonlocal van der Waals functional, with spin. DFT starts from a learned potential's guess (PET-MAD or PET-OMat) where that lies near the starting structure, and from the starting structure too where the guess goes far. A few collinear magnetic orders are tried wherever a moment survives, and the relaxation keeps the starting symmetry unless such an order lowers it. All this is at 0 K, for perfectly ordered crystals, without zero-point energy, spin–orbit coupling or a Hubbard U. VASP gives the energies, forces and stresses, and our own optimiser moves the atoms and the cell, with the stress corrected for the finite cutoff."}, "structure": {"cell": {"a": 2.904, "c": 2.836}, "sites": [["W", "1a", 0, 0, 0], ["C", "1d", "1/3", "2/3", 0.5]], "relaxed_in": "vdW-DF-cx", "starting_structure": "a measured one from the Crystallography Open Database", "before_relaxation": {"space_group": "P-6m2", "cell": {"a": 2.906, "c": 2.838}, "sites": [["W", "1a", 0, 0, 0], ["C", "1d", "1/3", "2/3", 0.5]]}}, "values": {"volume_Å3_per_atom": 10.36, "density_g_per_cm3": 15.7, "formation_energy_eV_per_atom": -0.258, "band_gap_eV": 0.0, "magnetic_order": "none"}, "measured": ["Measured at 300 K: a = 2.906 Å and c = 2.838 Å (Litasov et al., Journal of Applied Physics, 2010; COD 1501516). The relaxed volume is 0.2% smaller."], "notes_on_the_results": {"notes": ["Relaxed WC: space group P-6m2, 2 atoms in the primitive cell, 10.36 Å³ per atom, 15.70 g/cm³", "Neighbours: W has 6 C at 2.20 Å and 8 W (2 at 2.84 and 6 at 2.90 Å) [WC₆ trigonal prism]. C has 6 W at 2.20 Å.", "Formation energy: −0.258 eV per atom, from bcc W (space group Im-3m) and graphite (space group P6_3/mmc).", "Magnetism: no moments. No lower state came from starting with parallel spins.", "Band gap (vdW-DF-cx): none, so it is a metal. Its electrons could fill whole bands, but these overlap the next by at least 1.22 eV. The density of states at the Fermi level, averaged over about 0.1 eV, is 0.15 per eV per atom."]}, "run_times": {"this_calculation": ["VASP, vdW-DF-cx single point, 3 runs (2 atoms, light settings): from 10 s (7×7×7 k-mesh, spin-polarised) to 18 s (13×13×13 k-mesh, spin-polarised) on 16 vCPUs (AMD EPYC), summing to 38 s.", "The learned potential PET-OMat, finite-difference Hessian to precondition DFT's relaxation, 2 runs (2 atoms): 10 to 11 s each on 4 vCPUs (AMD EPYC).", "VASP, vdW-DF-cx relaxation, 2 runs (2 atoms): 31 s (14×14×14 k-mesh, 3 steps) and 37 s (6,156 k-points, 2 steps) on 16 vCPUs (AMD EPYC).", "VASP, vdW-DF-cx single point with band energies (2 atoms, 14×14×14 k-mesh, bands at 384 k-points): 34 s on 16 vCPUs (AMD EPYC).", "Together these used 39 vCPU-minutes."]}}